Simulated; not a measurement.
{"formula": "Cs2CoTeO6", "space_group": "C2/m", "property": "refractive index and optical absorption", "method": {"name": "r²SCAN+U by independent particles, moved to HSE06's gap, without excitons, local fields, phonons or spin–orbit coupling", "program": "dft", "known_error": "We have no test on magnets, and in our tests on 54 other crystals with direct gaps over 1.2 eV, it missed the refractive index measured below the gap by 3% on average."}, "notes": ["In a magnet one shift for all transitions is crude, and those within an ion's own shell, which colour many such crystals, are missing. If p, d or f levels of Te form a band edge, spin–orbit coupling mixes them, which can brighten a weak or forbidden transition, though not one that parity forbids, and can shrink the spread between polarisations.", "The onsets share the error of HSE06's gap. In our tests on 44 magnetic insulators of 3d metals, HSE06 missed the measured gap, mostly an edge of absorption, by 0.7 eV on average, and was usually too wide.", "The remaining notes are on the crystal's structure and ground state.", "In our tests on oxides, the gap in r²SCAN with a U missed measured ones by 0.5 eV on average, and was about as often too wide as too narrow.", "r²SCAN+U can choose the wrong magnetic order, or give one to a crystal that really has none.", "With a U, an order of the d orbitals can distort a crystal far more than it really does."], "caution": "The crystal's structure or ground state is in some doubt; see the notes after the results.", "values": {"refractive_index_at_long_wavelengths": 1.92, "electronic_permittivity": 3.68, "refractive_index_at_589_nm": 2.01, "refractive_index_at_589_nm_by_polarisation": {"along a": 1.87, "along b": 1.89, "along c": 2.24}, "birefringence_at_long_wavelengths": 0.3, "birefringence_at_589_nm": 0.376, "abbe_number": 12, "onset_of_direct_absorption_at_1_per_μm_eV": 3.28, "onset_above_band_gap_eV": 0.38, "onset_of_direct_absorption_at_10_per_μm_eV": 3.51, "direct_absorption_at_589_nm_per_μm": 0, "efficiency_of_an_ideal_solar_cell_0.5_μm_thick_by_direct_absorption_percent": 2.2}, "structure": {"cell": {"a": 11.197, "b": 6.448, "c": 5.097, "beta": 90.1}, "sites": [["Cs", "4i", 0.3327, 0, 0.7993], ["Co", "2a", 0, 0, 0], ["Te", "2c", 0, 0, 0.5], ["O", "4i", 0.1298, 0, 0.2517], ["O", "8j", 0.0639, 0.1938, 0.758]], "relaxed_in": "r²SCAN+U (U = 2.3 eV on Co)", "starting_structure": "a calculated one from the Alexandria database"}, "ground_state": {"method": "r²SCAN+U", "program": "dft", "energy_above_hull_meV_per_atom": 41, "magnetic_order": "ferromagnetic", "kind_of_order_is_decided_in_this_method": false}, "notes_on_the_results": {"notes": ["Every transition is moved up by 1.21 eV, which makes the least direct gap 3.12 eV, as in HSE06. The band gap in HSE06 is 2.90 eV, and without phonons nothing is absorbed between the two.", "The transition across r²SCAN+U's least direct gap, at Γ, is forbidden or nearly so: its Kane energy 2|p|²/m is under 0.01 eV. The first transition at that point whose mean Kane energy is 1 eV or more lies 2.59 eV higher.", "Some polarisation reaches 1 per μm at 3.19 eV, and at 3.43 eV all of them do, a spread of 0.24 eV. The first polarisation lies along b and the last at 32° from c, 90° apart. In between, the strongest absorption falls back to 1.6 per μm, at 3.42 eV.", "Up to 10 eV, the mean ε₂, smoothed by 0.1 eV, has 5 peaks, of which the lowest in energy and the most prominent are 3.9 at 3.7 eV, 3.2 at 4.9 eV, 4.5 at 5.9 eV and 3.3 at 7.1 eV.", "Sunlight (AM1.5G) offers 2.5 mA/cm² above the band gap of 2.90 eV, of which a film 500 nm thick on a mirror, with no reflection at its front, absorbs 0.9 by direct transitions. With only the radiative loss of a perfect absorber with that gap, a film's efficiency would be 2.2%.", "The remaining notes are on the crystal's structure and ground state.", "The crystal's structure is within 0.1 Å of space group P-3m1.", "The crystal's relaxation began in space group P-3m1 with 10 atoms in the primitive cell, and didn't keep that symmetry.", "The magnetic order is undecided, since the lowest states are too close to rank with confidence."]}, "run_times": {"this_property": ["HSE06 single point with band energies (10 atoms, 48 k-points, bands at 2 k-points, spin-polarised): 40 s on 16 vCPUs (Intel Xeon).", "r²SCAN+U single point with independent-particle optics (10 atoms, 216 k-points, 86 bands, k·p interpolation between the k-points, spin-polarised): 31 s on 16 vCPUs (AMD EPYC).", "r²SCAN+U single point with independent-particle optics (10 atoms, 216 k-points, 1 k-point for the optics, 22 empty bands, spin-polarised): 42 s on 16 vCPUs (AMD EPYC).", "Together these used 30 vCPU-minutes."]}}